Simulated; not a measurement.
{"material": "amorphous SiO₂/largely crystalline HfO₂ with an oxide layer of In, at 10.9×10¹⁴ cations/cm²", "family": "thinner and thicker dipole layers between amorphous silica and largely crystalline hafnia", "design": {"dopant": "In", "codopant": null, "share": 50, "cations": 12}, "added_cations_1e14_per_cm2": {"In": 10.88}, "method": "Learned potentials made this structure. NEP89 quenched the two films, and PET-MAD relaxed them, and then, with every mass set to 25 u, melted the middle of the stack at 5000 K, held it at 3200 K for 4.5 ps, cooled it to 1400 K in 9 ps and then to 100 K, and relaxed it. r²SCAN at 500 eV (PAW, Γ point, dipole correction) then relaxed it for up to 12 steps, towards 0.12 eV/Å. Atoms tagged 0 stayed where the potentials put them, and those tagged 2 moved as one body. The undoped stacks' and crystalline oxides' values were calculated beforehand in the DFT code, with the same PAW files. A threshold shift is the vacuum step of a blank, which is the same stack with a layer of HfO₂, less this stack's. The blank's layer has as many cations as this one. What HSE06 adds to the blank is taken from a blank with eight. No cell was tested for whether bonds still join the silica to the hafnia.", "check_against_measurements": "At this dose the method failed its check. With La, Al and Y, mean shifts from the blank were 0.37 V off, where predicting no shift gives 0.29, though the three came out in the measured order. From the stack with no layer, which wasn't the check's zero, they were 0.20 V off. The measured values were interpolated or scaled from other doses, and the other elements and quantities are unchecked at this one. No measured shift was compared for In.", "limits": "There is no silicon channel, gate metal or fixed charge, and the layer was put at the interface by hand. The potentials have no explicit long-range electrostatics. PET-MAD's energies favour large dipoles more than r²SCAN's do, so it probably exaggerates differences between layers. The slab's free faces can set its gap. The melt's height is fixed by an assumed volume for each oxide, which the added thickness mostly repeats.", "note": "This is one small glass. Its step scatters from glass to glass by 0.6 to 1.2 V, depending on the layer, so only the mean of many is a prediction. A state's shares are as the DFT code divides it among the atoms, and another division would give other shares.", "zero_of_the_shifts": "The blank only adds HfO₂ to HfO₂, which should shift nothing, yet its vacuum step lies 0.41 ± 0.05 V from that of the stack with no layer, for an unknown cause. So the zero of these shifts is unsure by about that much, and those from the blank were mostly more negative than the measured ones. This layer's mean shift is negative from the blank and positive from the stack with no layer, so the calculation doesn't show which way it moves a threshold.", "threshold_shift_of_all_cells_V": {"mean": -0.212, "standard_error": 0.07, "cells": 126, "mean_from_the_stack_with_no_layer": 0.197}, "r2SCAN": {"vacuum_step_hafnia_less_silica_eV": -1.423, "slab_gap_eV": 2.289, "highest_filled_state_shares": {"O": 0.95, "Si": 0.01, "Hf": 0.01, "In": 0.03}, "lowest_empty_state_shares": {"O": 0.54, "Si": 0.03, "Hf": 0.01, "In": 0.42}, "threshold_shift_V": 0.065, "largest_force_left_eV_per_angstrom": 0.066, "dopants": {"In": {"effective_coordination_number": 4.63, "oxygen_bond_angstrom": 2.112, "share_of_its_oxygens_on_Si": 0.44, "share_of_its_oxygens_on_Hf": 0.53}}, "Si_O_Si_bridges": 40, "oxygens_on_one_Si": 16, "O_O_bonds": 0}, "structure_from_the_learned_potentials": {"cell_angstrom": [10.5, 10.5, 30.0], "elements": "O Si O Si O O O Si Si Si Si O O O O O O O Si O O O O O O O O Si Si O O O Si Si Si Si O O O O O Si O Si Si O O Si O O O Si Si Si O O Si O O O O O O O O O O Si Si O O Si O O O O Hf O Hf O Hf O O O O O O O Hf O O O O Hf O Hf Hf Hf Hf Hf O O O O O O O O Hf Hf O O O O O O O O Hf Hf O O Hf O Hf O O Hf O Hf O Hf O O Hf O Hf O Hf Hf O Hf O O O In In In O O In O O O In O O O In O In O In In O O In O In In O O O O", "tags": "111000110111011110001100110111010010110011110001111000000001000001000001122112111111121221121221221122221211112111222112122222222112112122121122111111111111111111111111111111", "positions_angstrom": [[5.851, 8.114, 15.44], [3.426, 2.054, 12.273], [6.391, 2.394, 9.885], [8.991, 2.382, 6.397], [5.299, 9.043, 7.297], [9.316, 6.219, 5.312], [3.054, 1.96, 10.678], [9.139, 2.021, 11.407], [4.609, 7.704, 7.88], [0.375, 4.582, 10.382], [6.22, 2.638, 11.477], [1.755, 10.297, 10.303], [9.418, 9.768, 7.659], [10.099, 3.231, 10.875], [9.745, 5.487, 9.639], [5.427, 6.576, 11.763], [4.277, 5.147, 9.707], [3.86, 3.095, 8.185], [1.38, 1.75, 6.756], [6.755, 5.609, 5.304], [2.341, 1.136, 13.116], [4.779, 7.849, 9.437], [10.026, 8.776, 5.31], [5.055, 3.831, 6.045], [10.256, 4.212, 13.81], [8.683, 1.169, 10.082], [8.08, 2.36, 7.751], [5.621, 5.427, 10.647], [7.394, 8.548, 15.808], [2.069, 7.714, 10.771], [10.437, 7.407, 7.509], [7.713, 2.493, 12.111], [5.292, 5.45, 5.978], [2.692, 6.386, 6.328], [2.632, 0.888, 9.491], [8.342, 5.941, 8.937], [7.036, 5.48, 9.814], [9.52, 6.627, 13.309], [0.071, 2.704, 6.67], [8.96, 0.892, 5.693], [1.75, 4.26, 9.593], [2.19, 6.523, 15.608], [0.842, 5.395, 11.716], [1.065, 8.938, 10.873], [9.948, 10.167, 6.161], [8.339, 5.241, 7.496], [8.464, 3.611, 5.478], [7.492, 1.547, 9.024], [0.707, 9.093, 12.494], [0.426, 9.722, 15.214], [5.712, 4.136, 11.663], [4.161, 2.634, 6.663], [5.199, 0.071, 7.812], [8.218, 5.172, 5.877], [0.951, 0.298, 6.158], [2.693, 2.35, 5.991], [10.4, 7.28, 5.878], [2.547, 5.174, 7.422], [3.906, 0.121, 8.79], [10.242, 8.674, 9.964], [8.208, 7.57, 8.778], [5.4, 6.366, 7.344], [3.919, 6.022, 5.294], [6.625, 0.3, 8.519], [1.715, 1.569, 8.32], [3.234, 3.475, 13.074], [4.995, 1.237, 6.685], [9.597, 8.398, 8.509], [3.162, 4.442, 8.749], [3.12, 7.67, 7.222], [1.366, 6.71, 5.477], [0.351, 5.606, 13.215], [2.818, 4.471, 18.952], [1.871, 9.694, 24.701], [1.872, 6.197, 24.706], [8.291, 2.887, 20.611], [6.693, 2.464, 19.526], [1.869, 2.694, 24.702], [6.434, 9.684, 18.893], [0.3, 6.138, 20.956], [3.956, 0.816, 20.59], [5.748, 4.332, 19.236], [3.022, 2.607, 20.765], [7.779, 8.215, 19.578], [7.732, 0.577, 19.709], [4.276, 4.447, 22.692], [2.848, 9.682, 20.564], [9.526, 4.452, 22.691], [3.022, 7.945, 24.277], [4.67, 3.107, 16.482], [2.787, 0.441, 15.747], [9.529, 7.944, 22.693], [10.438, 7.425, 18.813], [3.018, 0.945, 24.274], [6.797, 0.947, 22.889], [1.642, 6.117, 19.124], [0.436, 9.695, 23.172], [5.687, 6.196, 23.176], [6.729, 6.341, 19.536], [9.47, 7.832, 20.558], [9.523, 0.951, 22.689], [1.551, 4.447, 22.887], [9.562, 9.699, 24.64], [9.56, 2.699, 24.642], [10.337, 1.412, 18.585], [9.564, 6.196, 24.648], [1.508, 6.293, 14.13], [7.473, 2.682, 17.655], [3.903, 8.004, 20.573], [9.388, 4.593, 20.527], [6.801, 4.448, 22.886], [5.405, 6.168, 21.065], [0.235, 2.701, 21.018], [1.141, 6.138, 16.794], [4.272, 0.946, 22.692], [7.123, 6.196, 24.705], [4.313, 9.697, 24.65], [8.301, 5.252, 18.773], [4.336, 1.077, 16.833], [8.268, 0.947, 24.274], [5.346, 7.911, 19.128], [4.313, 6.194, 24.645], [8.272, 7.946, 24.276], [1.556, 7.946, 22.886], [3.019, 4.444, 24.276], [7.12, 2.698, 24.703], [6.803, 7.945, 22.888], [5.683, 2.698, 23.176], [7.122, 9.695, 24.703], [9.513, 1.066, 20.518], [10.247, 9.713, 20.932], [5.684, 9.695, 23.177], [4.815, 9.608, 17.436], [2.607, 1.217, 18.259], [0.433, 2.697, 23.173], [5.259, 1.081, 18.906], [8.27, 4.447, 24.276], [1.547, 0.946, 22.885], [4.112, 4.414, 20.559], [0.435, 6.197, 23.176], [5.447, 2.626, 21.114], [4.487, 7.651, 17.097], [4.278, 7.952, 22.695], [4.31, 2.696, 24.644], [7.736, 9.349, 14.354], [1.052, 0.47, 16.922], [3.992, 7.901, 11.27], [9.496, 3.04, 17.308], [5.474, 0.857, 15.234], [8.51, 7.342, 15.74], [9.682, 8.778, 13.86], [8.203, 6.181, 21.041], [5.435, 9.75, 20.948], [9.91, 1.215, 12.559], [2.28, 9.651, 14.138], [0.145, 4.324, 18.786], [2.901, 6.228, 20.771], [2.977, 7.472, 18.519], [8.204, 5.398, 14.397], [3.999, 9.186, 12.95], [5.59, 9.792, 14.057], [5.079, 1.698, 12.252], [1.58, 2.747, 19.262], [0.601, 2.227, 13.873], [7.508, 9.39, 17.157], [6.045, 6.308, 17.454], [9.533, 6.322, 17.312], [0.231, 2.126, 15.897], [4.381, 4.104, 14.64], [6.395, 4.329, 16.93], [6.391, 4.622, 14.785], [2.805, 8.047, 15.687], [8.784, 4.687, 16.239], [3.595, 5.708, 15.764]]}, "structure_after_r2SCAN": {"cell_angstrom": [10.5, 10.5, 30.0], "elements": "O Si O Si O O O Si Si Si Si O O O O O O O Si O O O O O O O O Si Si O O O Si Si Si Si O O O O O Si O Si Si O O Si O O O Si Si Si O O Si O O O O O O O O O O Si Si O O Si O O O O Hf O Hf O Hf O O O O O O O Hf O O O O Hf O Hf Hf Hf Hf Hf O O O O O O O O Hf Hf O O O O O O O O Hf Hf O O Hf O Hf O O Hf O Hf O Hf O O Hf O Hf O Hf Hf O Hf O O O In In In O O In O O O In O O O In O In O In In O O In O In In O O O O", "tags": "111000110111011110001100110111010010110011110001111000000001000001000001122112111111121221121221221122221211112111222112122222222112112122121122111111111111111111111111111111", "positions_angstrom": [[5.978, 8.029, 15.094], [3.492, 1.997, 12.162], [6.433, 2.419, 9.857], [8.991, 2.382, 6.397], [5.299, 9.043, 7.297], [9.316, 6.219, 5.312], [3.124, 1.984, 10.582], [9.181, 2.002, 11.369], [4.609, 7.704, 7.88], [0.391, 4.542, 10.271], [6.276, 2.633, 11.446], [1.758, 10.322, 10.266], [9.418, 9.768, 7.659], [10.105, 3.22, 10.802], [9.747, 5.488, 9.618], [5.41, 6.536, 11.764], [4.254, 5.146, 9.725], [3.86, 3.095, 8.185], [1.38, 1.75, 6.756], [6.755, 5.609, 5.304], [2.427, 1.028, 12.925], [4.861, 7.813, 9.427], [10.026, 8.776, 5.31], [5.055, 3.831, 6.045], [10.435, 4.213, 13.6], [8.684, 1.13, 10.072], [8.08, 2.36, 7.751], [5.622, 5.41, 10.636], [7.517, 8.44, 15.482], [2.098, 7.7, 10.514], [10.437, 7.407, 7.509], [7.77, 2.52, 12.08], [5.292, 5.45, 5.978], [2.692, 6.386, 6.328], [2.643, 0.894, 9.458], [8.342, 5.941, 8.937], [7.046, 5.462, 9.826], [9.664, 6.585, 13.039], [0.071, 2.704, 6.67], [8.96, 0.892, 5.693], [1.726, 4.149, 9.474], [2.348, 6.492, 15.33], [1.016, 5.367, 11.516], [1.119, 8.924, 10.761], [9.948, 10.167, 6.161], [8.339, 5.241, 7.496], [8.464, 3.611, 5.478], [7.509, 1.534, 9.011], [0.858, 9.018, 12.39], [0.556, 9.562, 15.099], [5.701, 4.107, 11.645], [4.161, 2.634, 6.663], [5.199, 0.071, 7.812], [8.218, 5.172, 5.877], [0.951, 0.298, 6.158], [2.693, 2.35, 5.991], [10.4, 7.28, 5.878], [2.547, 5.174, 7.422], [3.906, 0.121, 8.79], [10.233, 8.689, 9.956], [8.208, 7.57, 8.778], [5.4, 6.366, 7.344], [3.919, 6.022, 5.294], [6.625, 0.3, 8.519], [1.715, 1.569, 8.32], [3.19, 3.393, 12.981], [4.995, 1.237, 6.685], [9.597, 8.398, 8.509], [3.162, 4.442, 8.749], [3.12, 7.67, 7.222], [1.366, 6.71, 5.477], [0.509, 5.606, 12.994], [2.984, 4.344, 18.561], [2.032, 9.555, 24.303], [2.033, 6.057, 24.308], [8.465, 2.756, 20.236], [6.872, 2.334, 19.159], [2.031, 2.554, 24.304], [6.588, 9.561, 18.552], [0.463, 6.002, 20.562], [4.078, 0.694, 20.18], [5.916, 4.207, 18.845], [3.18, 2.5, 20.417], [7.939, 8.095, 19.222], [7.889, 0.45, 19.36], [4.437, 4.307, 22.294], [2.998, 9.539, 20.226], [9.687, 4.313, 22.293], [3.183, 7.806, 23.879], [4.817, 3.037, 16.157], [2.951, 0.397, 15.492], [9.691, 7.805, 22.294], [10.6, 7.305, 18.435], [3.18, 0.805, 23.876], [6.958, 0.808, 22.49], [1.807, 5.988, 18.763], [0.597, 9.555, 22.774], [5.848, 6.057, 22.778], [6.902, 6.224, 19.17], [9.632, 7.707, 20.173], [9.684, 0.812, 22.291], [1.712, 4.307, 22.489], [9.724, 9.559, 24.242], [9.722, 2.56, 24.244], [10.494, 1.264, 18.241], [9.725, 6.057, 24.25], [1.688, 6.321, 13.843], [7.637, 2.525, 17.278], [4.057, 7.871, 20.194], [9.556, 4.454, 20.15], [6.962, 4.308, 22.488], [5.566, 6.033, 20.672], [0.401, 2.568, 20.629], [1.29, 6.019, 16.46], [4.434, 0.806, 22.294], [7.284, 6.056, 24.307], [4.474, 9.558, 24.252], [8.461, 5.11, 18.394], [4.527, 1.002, 16.525], [8.429, 0.807, 23.876], [5.514, 7.772, 18.758], [4.474, 6.054, 24.247], [8.434, 7.806, 23.878], [1.717, 7.806, 22.488], [3.18, 4.304, 23.878], [7.281, 2.559, 24.305], [6.964, 7.805, 22.49], [5.844, 2.558, 22.778], [7.283, 9.556, 24.304], [9.67, 0.924, 20.145], [10.412, 9.574, 20.541], [5.845, 9.556, 22.779], [4.974, 9.504, 17.111], [2.813, 1.04, 18.05], [0.594, 2.557, 22.775], [5.437, 0.975, 18.537], [8.432, 4.307, 23.877], [1.708, 0.806, 22.487], [4.282, 4.284, 20.171], [0.596, 6.058, 22.778], [5.609, 2.501, 20.715], [4.671, 7.539, 16.761], [4.439, 7.812, 22.297], [4.471, 2.556, 24.246], [7.87, 9.273, 14.051], [1.23, 0.336, 16.69], [3.967, 7.824, 11.198], [9.649, 2.909, 16.951], [5.713, 0.769, 14.986], [8.645, 7.244, 15.403], [9.814, 8.699, 13.705], [8.367, 6.044, 20.661], [5.576, 9.622, 20.543], [9.992, 1.217, 12.497], [2.388, 9.584, 13.96], [0.305, 4.185, 18.408], [3.059, 6.084, 20.405], [3.14, 7.352, 18.18], [8.354, 5.281, 14.054], [4.084, 9.198, 12.743], [5.747, 9.747, 13.753], [5.141, 1.668, 12.186], [1.744, 2.635, 18.907], [0.829, 2.268, 13.659], [7.66, 9.278, 16.823], [6.249, 6.209, 17.079], [9.679, 6.192, 16.958], [0.54, 2.084, 15.672], [4.524, 4.104, 14.363], [6.596, 4.216, 16.593], [6.528, 4.566, 14.456], [2.948, 8.01, 15.435], [8.908, 4.561, 15.891], [3.768, 5.704, 15.486]]}, "run_times": ["melt and quench of 2 cells with the learned potential PET-MAD, 64 runs (174 atoms): 3,226 to 5,689 s each on 4 vCPUs (AMD EPYC, Intel Xeon).", "r²SCAN relaxation, 127 runs (174 atoms): 132 to 1,174 s each on 16 vCPUs (AMD EPYC, Intel Xeon).", "HSE06 single point, 4 runs (174 atoms): 539 to 1,012 s each on 16 vCPUs (AMD EPYC, Intel Xeon)."]}